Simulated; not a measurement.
{"formula": "Rb2KU2O7", "space_group": "Cmcm", "property": "magnetic ground state among collinear orders", "method": {"name": "r²SCAN+U (U = 1 eV on uranium)", "program": "dft", "known_error": "On oxides and halides of Ce and uranium we have tested it on only two measured magnets, which are too few to give its error."}, "notes": ["The moments are spins alone, and a site's is that within a sphere whose radius is about 0.4 of its atom's shortest bond.", "A label such as U1 counts that element's sites, in the structure's order.", "The values with spin–orbit coupling rest on a further run, with no atom moved and the spins started along c. All the others leave it out. A small change in an actinide's spin doesn't show that the coupling matters little.", "The moments on uranium are the spins alone, without the orbital moment, which opposes the spin and is usually as large or larger. The real moments on uranium, and their order, may be quite different, or they may vanish.", "In our tests on UO₂, CeO₂ and CeF₃, the gap in r²SCAN+U was about 1 to 3 eV too narrow (against the measured gaps in Chen and Kaltsoyannis, J. Phys. Chem. C 126, 11426, 2022; Lukens et al., Chemical Science, 2023; and Itoh et al., Journal of Luminescence, 2009).", "With spin–orbit coupling a gap in r²SCAN+U is usually too narrow, so it needn't be nearer the real one than the gap without.", "With a U, an order of the f orbitals can distort a crystal far more than it really does."], "caution": "Some of these results are doubtful; see the notes after them.", "structure": {"cell": {"a": 6.122, "b": 22.655, "c": 6.122}, "sites": [["Rb", "4c", 0, 0.0587, 0.25], ["Rb", "4c", 0, 0.4415, 0.25], ["K", "4c", 0, 0.25, 0.25], ["U", "4c", 0, 0.6548, 0.25], ["U", "4c", 0, 0.8438, 0.25], ["O", "4c", 0, 0.5678, 0.25], ["O", "4c", 0, 0.752, 0.25], ["O", "4c", 0, 0.9299, 0.25], ["O", "16h", 0.2456, 0.1579, 0.5041]], "relaxed_in": "r²SCAN+U (U = 1 eV on uranium)", "starting_structure": "a calculated one from the Alexandria database"}, "values": {"magnetic_order": "ferromagnetic", "net_moment_μB_per_formula_unit": 1.0, "magnetisation_T": 0.055, "site_moments_μB": {"U1": 0.84, "O1": -0.04}, "with_spin_orbit": {"sizes_of_spin_moments_μB": {"U": {"from": 0.02, "to": 0.78}}, "net_spin_moment_μB_per_formula_unit": 0.94}, "without_it_on_the_same_k_points": {"sizes_of_spin_moments_μB": {"U": {"from": 0.02, "to": 0.84}}, "net_spin_moment_μB_per_formula_unit": 1.0}}, "ground_state": {"method": "r²SCAN+U", "program": "dft", "energy_above_hull_meV_per_atom": 27}, "notes_on_the_results": {"notes": ["By their coarse meshes of k-points, the list's energies can be several meV off.", "The crystal's structure is within 0.1 Å of space group I4/mmm.", "The crystal's relaxation began in space group I4/mmm with 12 atoms in the primitive cell, and didn't keep that symmetry.", "This is the lowest state found from 13 collinear starts. The list's distances and energies, per magnetic atom, are from rougher runs with fewer k-points, on the structure relaxed from parallel spins. With the full k-points, and relaxed only where that promised a gain, the best other state lies 336 meV per magnetic atom higher. The list leaves out further states, from −1.7 up. In the list, the states at −3.9, −1.9, −1.8 and 0 are metals. The atoms that count as magnetic here are half of the U.", "The electrons with a U may settle in several states, and this is the lowest that a search found in this cell. The orbitals with a U have less symmetry than the starting structure, and the atoms were free to follow."]}}